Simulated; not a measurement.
{"formula": "Ag4SiP8", "space_group": "I4_1/a", "property": "spin–orbit splittings at the band edges", "method": {"name": "r²SCAN with spin–orbit coupling", "program": "dft", "known_error": "In our tests on 11 semiconductors with no atom heavier than tellurium, r²SCAN's split-off energies were typically 5% under the measured ones (in Carrier and Wei, arXiv:cond-mat/0403409), while its gaps are usually too narrow, and its spin splittings have had only one test against measurement (Sakano et al., arXiv:1205.3005)."}, "notes": ["The bands, and so the gap, were made self-consistent with spin–orbit coupling, with no atom moved.", "The crystal has an inversion, which with time reversal keeps every level twofold, so no band's spins are split.", "Coordinates of k are in the reciprocal axes of the conventional cell.", "The remaining notes are on the crystal's structure and ground state.", "The gap in r²SCAN is typically 20 to 30% too narrow, by our tests."], "structure": {"origin_choice": 2, "cell": {"a": 12.703, "c": 6.106}, "sites": [["Ag", "16f", 0.0182, 0.057, 0.6987], ["Si", "4a", 0, 0.25, 0.125], ["P", "16f", 0.084, 0.1347, 0.3469], ["P", "16f", 0.1624, 0.4732, 0.0861]], "relaxed_in": "r²SCAN", "starting_structure": "a guess, made by putting other elements into another crystal's structure, and relaxing or resizing it with learned potentials"}, "values": {"r²SCAN_gap_without_the_coupling_eV": 1.24, "r²SCAN_gap_with_the_coupling_eV": 1.23, "valence_top_at": "near k = (0.08, 0.67, 0.22)", "conduction_bottom_at": "near k = (0, 0, 0.39)", "valence_spin_splitting_meV": 0, "valence_spin_splitting_coefficient_α_eV_Å": 0, "conduction_spin_splitting_meV": 0, "conduction_spin_splitting_coefficient_α_eV_Å": 0}, "ground_state": {"method": "r²SCAN", "program": "dft", "energy_above_hull_meV_per_atom": 7, "magnetic_order": "none"}, "notes_on_the_results": {"notes": ["Without the coupling, neither edge is a threefold level that lies clear of the other bands, so no split-off energy is given."]}, "run_times": {"this_property": ["r²SCAN+SOC single point with band energies (26 atoms, 24 k-points, with a search for the band edges over many further k-points): 33 s on 16 vCPUs (AMD EPYC)."]}}